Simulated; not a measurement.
{"formula": "MgPd4Sb2", "space_group": "P4/mmm", "property": "relaxed structure and formation energy", "method": {"name": "r²SCAN", "program": "dft", "known_error": "On compounds other than oxides and halides in our tests, it missed measured formation enthalpies by 0.06 eV per atom and volumes by 1.6% on average. Its competing phases and elements may have used any of our builds. Put on one zero, their energies agreed within 0.13 meV per atom in nine of ten, but about one magnetic run in fifty ended in another state."}, "notes": ["A learned potential took the relaxation's first steps, and DFT finished it. No distortion of lower symmetry was looked for, except any that an order of spins or orbitals brings, so the crystal may be unstable against one.", "The values with spin–orbit coupling rest on a further run, with no atom moved. All the others leave it out.", "The hull is built from a list of measured and predicted phases of these elements, in the same method. Most of those were relaxed by a learned potential and then loosely by DFT, which in a few left the potential's cell as it was.", "In our tests the cohesive energies of 22 transition metals missed by 0.4 eV per atom on average, and a compound carries its elements' errors in proportion.", "The states at the Fermi level are averaged over about 0.1 eV.", "A label such as Sb1 counts that element's sites, in the structure's order.", "The formation energy is relative to hcp Mg, fcc Pd (ferromagnetic in r²SCAN, unlike the real metal; the moments lower that metal by about 10 meV per Pd atom) and rhombohedral Sb.", "Our list of phases has no other structure of this formula, so none was compared."], "values": {"formation_energy_eV_per_atom": -0.468, "energy_above_hull_meV_per_atom": 81, "cohesive_energy_eV_per_atom": 3.78, "band_gap_eV": 0.0, "states_at_fermi_level_per_eV_per_atom": 0.44, "unenhanced_sommerfeld_coefficient_mJ_per_K2_per_mol_of_atoms": 1.04, "density_g_per_cm3": 9.05, "volume_Å3_per_atom": 18.18, "magnetic_order": "none", "formation_energy_with_spin_orbit_eV_per_atom": -0.459, "band_gap_with_spin_orbit_eV": 0.0, "states_at_fermi_level_with_spin_orbit_per_eV_per_atom": 0.44, "dimensions_of_bonding": 3, "is_polar": false, "nearest_neighbours_Å": {"Pd–Sb": 2.74, "Mg–Pd": 2.75}, "neighbours": {"Mg": "8 Pd at 2.75 Å and 6 Sb (4 at 3.16 and 2 at 3.18 Å)", "Pd": "4 Sb (2 at 2.74 and 2 at 2.75 Å), 2 Mg at 2.75 Å and 6 Pd (1 at 3.15, 4 at 3.16 and 1 at 3.21 Å)", "Sb1": "8 Pd at 2.74 Å and 2 Mg at 3.18 Å", "Sb2": "8 Pd at 2.75 Å and 4 Mg at 3.16 Å [distorted cuboctahedron]"}, "lowest_mixture_of_other_formulas": [{"formula": "Mg2Pd5Sb", "space_group": "Pbam", "share_of_atoms": 0.571, "formation_energy_eV_per_atom": -0.639, "structure_is_from": "Alexandria"}, {"formula": "PdSb", "space_group": "P6_3/mmc", "share_of_atoms": 0.429, "formation_energy_eV_per_atom": -0.429, "structure_is_from": "the Materials Project"}], "energy_above_that_mixture_meV_per_atom": 81}, "structure": {"cell": {"a": 4.476, "c": 6.354}, "sites": [["Mg", "1a", 0, 0, 0], ["Pd", "4i", 0, 0.5, 0.2525], ["Sb", "1b", 0, 0, 0.5], ["Sb", "1c", 0.5, 0.5, 0]], "relaxed_in": "r²SCAN", "before_relaxation": {"source": "a calculated one from the Alexandria database", "space_group": "P4/mmm", "cell": {"a": 4.471, "c": 6.515}, "sites": [["Mg", "1a", 0, 0, 0], ["Pd", "4i", 0, 0.5, 0.2543], ["Sb", "1b", 0, 0, 0.5], ["Sb", "1c", 0.5, 0.5, 0]]}}, "notes_on_the_results": {"notes": ["No lower state came from starting with parallel spins."]}, "run_times": {"relaxation_and_ground_state": ["The learned potential PET-MAD, first guess at the structure, which DFT may not use (7 atoms): 11 s on 4 vCPUs (AMD EPYC).", "r²SCAN single point, 5 runs (7 atoms): from 7 s (64 k-points, spin-polarised) to 15 s (256 k-points, spin-polarised, light settings) on 4 vCPUs, summing to 55 s.", "r²SCAN relaxation (7 atoms, 294 k-points, 6 steps): 15 s on 4 vCPUs (AMD EPYC).", "r²SCAN relaxation (7 atoms, 720 k-points, 5 steps): 13 s on 16 vCPUs (AMD EPYC).", "r²SCAN single point with band energies (7 atoms, 384 k-points, bands at 186 k-points): 17 s on 4 vCPUs (AMD EPYC).", "r²SCAN single point with density of states (7 atoms, 245 k-points, 1,960-point k-mesh for the density of states): 13 s on 4 vCPUs (AMD EPYC).", "r²SCAN+SOC single point with density of states (7 atoms, 245 k-points, 1,960-point k-mesh for the density of states): 19 s on 16 vCPUs (AMD EPYC).", "Together these used 16 vCPU-minutes."]}}